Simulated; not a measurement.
{"step": "CH3NC(CH3)N* + O* → CH3C(N)NCH2* + OH*", "face": "Cu(111)", "about": "Part of a network of reactions for the thermal atomic layer deposition of Cu on itself. The slab was cut from the crystal at rev-vdW-DF2's lattice (a = 3.608 Å), and is 6.2 Å thick, with its lowest 50% of atoms held. In rev-vdW-DF2's tests of this slab with Cl, CO and an adatom, a finer k-mesh than the energies' moved an energy of adsorption by up to 0.02 eV (1.4%), a wider cell (where the site was the same) by 0.03 eV (2.2%), and more held layers by 0.04 eV (3.0%), where the percentages are of those energies' mean size.", "method": "Plane-wave PAW DFT in our DFT code. rev-vdW-DF2 made the structures and vibrations, from starts that learned potentials proposed, and r²SCAN+rVV10, optB88-vdW and RPBE are single points on those structures. optB88-vdW is close kin to rev-vdW-DF2, so their agreement shows little, and RPBE has no dispersion, so it binds large fragments too weakly. A star marks what is adsorbed. Each fragment is alone in its cell on a clean face, where a film that grows is crowded and rough. Energies are electronic, with no zero-point energy unless they say so. The slab is Cu64, with its lowest 32 atoms held, in a cell of 0.90 nm² by 22.5 Å, with a dipole correction. Its k-mesh is 2×2 shifted for structures and 4×4 shifted for energies, which are extrapolated from a Gaussian smearing of 0.2 eV. Each energy had a search for lower electronic states. rev-vdW-DF2's also tested for a magnet, and the other methods have spin only where it found one. Wavenumbers are with the slab held still, so by the reduced mass the stretch of a bond to one of its atoms is too low, by up to about half where that atom is much the lighter. Reactants and products are each at their lowest found, and apart, from runs that aren't among those timed here. Atoms count as bonded within 1.22 times the sum of their covalent radii plus 0.1 Å, and hollows of different stacking aren't told apart.", "search": "The learned potential PET-MAD began 18 scans and 40 guesses with the bonds half made, and refined the lowest, which it also tried at 24 other places. Another learned potential climbed from 32 copies of the lowest tops. DFT tried 3 of the lowest paths, and a lower one may exist. Moves between sites and conformers are taken to be faster than the step. One calculator jumped between all these structures, which is the likely cause of any warning on its trajectory's energy.", "known_errors": ["Against 15 barriers of small molecules on Ru, Rh, Ir and NiAl, derived from measurements (three are those of functionals that match molecular beams, one of them RPBE), the mean absolute error was 0.41 eV (46% of the mean size) in rev-vdW-DF2, 0.50 (55%) in r²SCAN+rVV10, 0.35 (39%) in optB88-vdW and 0.16 (18%) in RPBE. On average rev-vdW-DF2 put the 7 from the gas 0.56 eV (77%) too low, the 5 splittings on the surface 0.29 eV (31%) too low and the 3 recombinations 0.28 eV (22%) too high. In rev-vdW-DF2, 29 differences between them of over 0.2 eV (0.87 on average) were 58% off, and 86% had the right sign. So rev-vdW-DF2 missed our pass mark (0.2 eV and 25%, with differences under 50% off and 85% right in sign). RPBE met it. Trends between faces are barely tested. No measured case had a halogen, a precursor or a large ligand, or was on Mo or a silicide.", "A random 162 steps were searched again on PET-MAD alone, about three times as hard and from another seed. In rev-vdW-DF2 its top was over 0.1 eV lower (about 14% of a typical barrier) in 24, and that much higher in 11. Only 10 of the lower ones were converged saddles that lead to the products, and those were at most 0.5 eV lower.", "As a test of the program alone, VASP made r²SCAN+rVV10 single points on the same structures for 1099 steps of smaller fragments without spin. Its barriers differed from our DFT code's by a mean 0.004 eV (0.6% of their mean size), and by at most 0.03."], "outcome": "The top is a saddle that was converged on DFT's forces, with a negative curvature along its mode. DFT relaxations from its two sides gave the structures before and after it. Those could stop at 0.05 eV/Å, so either may be a shelf and no true minimum.", "top_above_the_reactants_eV": {"rev-vdW-DF2": 0.76, "r²SCAN+rVV10": 0.84, "optB88-vdW": 0.82, "RPBE": 0.94, "range": "0.18 eV, 21% of their mean size (0.08 eV without RPBE)"}, "reaction_energy_eV": {"rev-vdW-DF2": 0.21, "r²SCAN+rVV10": 0.21, "optB88-vdW": 0.24, "RPBE": 0.33, "range": "0.12 eV, 48% of their mean size (0.03 eV without RPBE)", "signs": "agree"}, "rates": {"about": "By transition-state theory, at kT/h over the highest in free energy of the top and the two sides, with no tunnelling, diffusion or count of equivalent paths. Where two fragments meet, a constant is per site, and is to be multiplied by both coverages. The adsorbate's atoms vibrate harmonically on a rigid slab, with imaginary modes and those under 50 cm⁻¹ raised to that, which understates the entropy of what is loosely bound.", "°C": [200, 300, 400], "forward": {"rev-vdW-DF2_zero_point_change_to_the_top_eV": -0.16, "rev-vdW-DF2_prefactor_over_the_top_at_300_°C_per_s": "8.9e+11", "log10_rate_constant_per_s": {"rev-vdW-DF2": [5.5, 6.6, 7.4], "r²SCAN+rVV10": [4.6, 5.9, 6.9], "optB88-vdW": [4.9, 6.2, 7.1], "RPBE": [3.6, 5.1, 6.1], "range": [1.9, 1.5, 1.3], "range_without_RPBE": [0.9, 0.7, 0.5]}}, "backward": {"rev-vdW-DF2_zero_point_change_to_the_top_eV": -0.11, "rev-vdW-DF2_prefactor_over_the_top_at_300_°C_per_s": "7.4e+11", "log10_rate_constant_per_s": {"rev-vdW-DF2": [7.2, 8.0, 8.6], "r²SCAN+rVV10": [6.4, 7.3, 8.0], "optB88-vdW": [6.9, 7.7, 8.3], "RPBE": [6.6, 7.5, 8.1], "range": [0.8, 0.7, 0.6], "range_without_RPBE": [0.8, 0.7, 0.6]}}}, "in_rev-vdW-DF2": {"apart": {"CH3NC(CH3)N*": "N to 1 Cu; N to 3 Cu", "O*": "O to 3 Cu", "CH3C(N)NCH2*": "N to 1 Cu; N to 3 Cu", "OH*": "O to 3 Cu"}, "along_the_path": {"before": {"eV_against_the_top_on_the_structures_mesh": -0.83, "parting_C1–H2_Å": 1.1, "forming_H2–O12_Å": 2.43, "bonded": "N to 1 Cu; N to 3 Cu; O to 3 Cu"}, "top": {"eV_against_the_top_on_the_structures_mesh": 0.0, "parting_C1–H2_Å": 1.42, "forming_H2–O12_Å": 1.19, "bonded": "N to 1 Cu; N to 3 Cu; O to 3 Cu"}, "after": {"eV_against_the_top_on_the_structures_mesh": -0.51, "parting_C1–H2_Å": 2.97, "forming_H2–O12_Å": 0.97, "bonded": "N to 1 Cu; N to 3 Cu; O to 3 Cu"}}, "at_the_top": {"bonds_to_the_slab_Å": {"N5–Cu(s)": [2.03], "N11–Cu(s)": [1.93, 1.95, 2.01], "O12–Cu(s)": [1.95, 1.98, 2.02]}, "own_bonds_Å": {"C1–N5": 1.38, "N5–C6": 1.36, "C6–C7": 1.5, "C6–N11": 1.34, "H2–O12": 1.19}, "bader_charge_e": -1.53, "bader_charges_e": {"C1": 0.28, "N5": -1.1, "C6": 0.93, "C7": 0.02, "N11": -1.17, "O12": -1.02}, "work_function_eV": {"clean": 5.02, "with_it": 4.27}, "d_band_centre_of_the_bonded_atoms_when_clean_eV": -2.44, "largest_move_of_a_slab_atom_Å": 0.22, "wavenumbers_cm-1": "1405i 62 114 159 173 234 257 282 297 341 361 383 480 539 560 578 625 833 972 994 997 1119 1177 1200 1261 1305 1342 1357 1418 1427 1445 2937 2961 2990 3053 3058", "structure_Å": "C1 0.00 0.00 2.93; H2 1.05 0.63 2.21; H3 -0.61 0.91 3.00; H4 0.41 -0.37 3.88; N5 -0.50 -0.92 2.04; C6 -0.34 -2.27 2.18; C7 0.34 -2.84 3.39; H8 1.36 -2.44 3.49; H9 0.39 -3.93 3.30; H10 -0.21 -2.58 4.31; N11 -0.85 -3.09 1.25; O12 1.67 1.08 1.30; Cu(s) -0.89 -0.31 0.13; Cu(s) -2.19 -2.50 -0.01; Cu(s) -0.78 -4.74 0.22; Cu(s) 0.55 -2.53 -0.08; Cu(s) 1.78 -0.36 -0.01; Cu(s) 0.40 1.94 0.04; Cu(s) 3.06 1.95 0.12"}}, "run_times": ["a search for a fragment's poses with the learned potential PET-MAD (75 atoms): 980 s on 16 vCPUs (Intel Xeon).", "a search for a step's saddles with the learned potential PET-MAD (76 atoms): 1,765 s on 16 vCPUs (Intel Xeon).", "rev-vdW-DF2 search for a saddle and its ends in our DFT code, with the learned potential PET-MAD choosing the steps (76 atoms): 892 s on 16 vCPUs (Intel Xeon).", "rev-vdW-DF2 relaxation of a slab in our DFT code (64 atoms): 33 s on 16 vCPUs (AMD EPYC).", "rev-vdW-DF2 single point on a slab in our DFT code, with a search for lower electronic states, 3 runs (64 to 76 atoms): 61 to 973 s each on 16 vCPUs (AMD EPYC, Intel Xeon).", "r²SCAN+rVV10 single point on a slab in our DFT code, with a search for lower electronic states, 2 runs (64 to 76 atoms): 148 to 156 s each on 16 vCPUs (AMD EPYC).", "optB88-vdW single point on a slab in our DFT code, with a search for lower electronic states, 2 runs (64 to 76 atoms): 51 to 83 s each on 16 vCPUs (AMD EPYC).", "RPBE single point on a slab in our DFT code, with a search for lower electronic states, 2 runs (64 to 76 atoms): 42 to 68 s each on 16 vCPUs (AMD EPYC).", "searches for saddles and their ends with a learned potential, and not DFT (76 atoms): 8 s on one shared H100.", "rev-vdW-DF2 force constants of an adsorbate by finite differences in our DFT code, 2 runs (76 atoms): 615 to 740 s each on 16 vCPUs (AMD EPYC)."]}